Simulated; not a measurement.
{"formula": "YPd2Sb", "space_group": "Fm-3m", "property": "band gap", "method": {"name": "HSE06, without phonons or spin–orbit coupling, but for the values that name the coupling", "program": "dft", "known_error": "In our tests HSE06 closed several narrow gaps, of up to 0.3 eV, and an optical one of 0.75 eV. A zero can also be false where the real crystal has a lower symmetry."}, "structure": {"cell": {"a": 6.773}, "sites": [["Y", "4a", 0, 0, 0], ["Pd", "8c", 0.25, 0.25, 0.25], ["Sb", "4b", 0.5, 0.5, 0.5]], "relaxed_in": "r²SCAN", "starting_structure": "a calculated one from the Materials Cloud three-dimensional crystals database, as copied in the data set Massive Atomic Diversity"}, "values": {"band_gap_eV": 0.0, "band_gap_with_spin_orbit_eV": 0.0}, "ground_state": {"method": "r²SCAN", "program": "dft", "energy_above_hull_meV_per_atom": 120, "band_gap_eV": 0.0, "band_gap_with_spin_orbit_eV": 0.0, "magnetic_order": "none"}, "notes_on_the_results": {"notes": ["When HSE06 is made self-consistent with spin–orbit coupling, there is still no gap."]}, "run_times": {"this_property": ["HSE06 single point with band energies (4 atoms, 6×6×6 k-mesh, bands at 4 k-points): 29 s on 16 vCPUs (AMD EPYC).", "r²SCAN+SOC single point with band energies (4 atoms, 7×7×7 k-mesh, with a search for the band edges over many further k-points): 10 s on 4 vCPUs (AMD EPYC).", "HSE06+SOC single point with band energies (4 atoms, 6×6×6 k-mesh, bands at 2 k-points): 82 s on 16 vCPUs (AMD EPYC).", "Together these used 30 vCPU-minutes."]}}